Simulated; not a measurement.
{"step": "CHOH* → HCO* + H*", "face": "Al₃Ta(110)", "about": "Part of a network of reactions for the thermal atomic layer deposition of Al3Ta on itself. The slab was cut from the crystal at rev-vdW-DF2's lattice (a = 3.846, c = 8.550 Å), and is 8.1 Å thick, with its lowest 57% of atoms held and Al outermost. In rev-vdW-DF2 it had the lowest surface energy of 23 endings of 9 low-index faces that aren't polar, each in its smallest cell, at chemical potentials midway between those of the film's equilibria with its two neighbouring solids. In rev-vdW-DF2's tests of this slab with Cl, CO and an adatom, a finer k-mesh than the energies' moved an energy of adsorption by up to 0.01 eV (0.7%), a wider cell (where the site was the same) by 0.01 eV (0.6%), and more held layers by 0.04 eV (2.3%), where the percentages are of those energies' mean size.", "method": "Plane-wave PAW DFT in our DFT code. rev-vdW-DF2 made the structures and vibrations, from starts that learned potentials proposed, and r²SCAN+rVV10, optB88-vdW and RPBE are single points on those structures. optB88-vdW is close kin to rev-vdW-DF2, so their agreement shows little, and RPBE has no dispersion, so it binds large fragments too weakly. A star marks what is adsorbed. Each fragment is alone in its cell on a clean face, where a film that grows is crowded and rough. Energies are electronic, with no zero-point energy unless they say so. The slab is Al66Ta18, with its lowest 48 atoms held, in a cell of 1.40 nm² by 22.5 Å, with a dipole correction. Its k-mesh is 2×2 shifted for structures and 3×3 for energies, which are extrapolated from a Gaussian smearing of 0.2 eV. Each energy had a search for lower electronic states. rev-vdW-DF2's also tested for a magnet, and the other methods have spin only where it found one. Wavenumbers are with the slab held still, so by the reduced mass the stretch of a bond to one of its atoms is too low, by up to about half where that atom is much the lighter. Reactants and products are each at their lowest found, and apart, from runs that aren't among those timed here. Atoms count as bonded within 1.22 times the sum of their covalent radii plus 0.1 Å, and hollows of different stacking aren't told apart.", "search": "The learned potential PET-MAD began 18 scans and 40 guesses with the bonds half made, and refined the lowest, which it also tried at 24 other places. Another learned potential climbed from 32 copies of the lowest tops. DFT tried 4 of the lowest paths, and a lower one may exist. Moves between sites and conformers are taken to be faster than the step. One calculator jumped between all these structures, which is the likely cause of any warning on its trajectory's energy.", "known_errors": ["Against 15 barriers of small molecules on Ru, Rh, Ir and NiAl, derived from measurements (three are those of functionals that match molecular beams, one of them RPBE), the mean absolute error was 0.41 eV (46% of the mean size) in rev-vdW-DF2, 0.50 (55%) in r²SCAN+rVV10, 0.35 (39%) in optB88-vdW and 0.16 (18%) in RPBE. On average rev-vdW-DF2 put the 7 from the gas 0.56 eV (77%) too low, the 5 splittings on the surface 0.29 eV (31%) too low and the 3 recombinations 0.28 eV (22%) too high. In rev-vdW-DF2, 29 differences between them of over 0.2 eV (0.87 on average) were 58% off, and 86% had the right sign. So rev-vdW-DF2 missed our pass mark (0.2 eV and 25%, with differences under 50% off and 85% right in sign). RPBE met it. Trends between faces are barely tested. No measured case had a halogen, a precursor or a large ligand, or was on Mo or a silicide.", "A random 162 steps were searched again on PET-MAD alone, about three times as hard and from another seed. In rev-vdW-DF2 its top was over 0.1 eV lower (about 14% of a typical barrier) in 24, and that much higher in 11. Only 10 of the lower ones were converged saddles that lead to the products, and those were at most 0.5 eV lower.", "As a test of the program alone, VASP made r²SCAN+rVV10 single points on the same structures for 1099 steps of smaller fragments without spin. Its barriers differed from our DFT code's by a mean 0.004 eV (0.6% of their mean size), and by at most 0.03."], "outcome": "The top is a saddle that was converged on DFT's forces, with a negative curvature along its mode. DFT relaxations from its two sides gave the structures before and after it. Those could stop at 0.05 eV/Å, so either may be a shelf and no true minimum.", "top_above_the_reactants_eV": {"rev-vdW-DF2": 0.91, "r²SCAN+rVV10": 1.01, "optB88-vdW": 0.93, "RPBE": 0.82, "range": "0.19 eV, 21% of their mean size (0.10 eV without RPBE)"}, "reaction_energy_eV": {"rev-vdW-DF2": -0.19, "r²SCAN+rVV10": -0.13, "optB88-vdW": -0.25, "RPBE": -0.11, "range": "0.14 eV, 82% of their mean size (0.12 eV without RPBE)", "signs": "agree"}, "rates": {"about": "By transition-state theory, at kT/h over the highest in free energy of the top and the two sides, with no tunnelling, diffusion or count of equivalent paths. Where two fragments meet, a constant is per site, and is to be multiplied by both coverages. The adsorbate's atoms vibrate harmonically on a rigid slab, with imaginary modes and those under 50 cm⁻¹ raised to that, which understates the entropy of what is loosely bound.", "°C": [200, 300, 400], "forward": {"rev-vdW-DF2_zero_point_change_to_the_top_eV": -0.17, "rev-vdW-DF2_prefactor_over_the_top_at_300_°C_per_s": "9.5e+12", "log10_rate_constant_per_s": {"rev-vdW-DF2": [5.0, 6.5, 7.5], "r²SCAN+rVV10": [4.0, 5.6, 6.7], "optB88-vdW": [4.8, 6.3, 7.3], "RPBE": [6.1, 7.3, 8.2], "range": [2.1, 1.7, 1.5], "range_without_RPBE": [1.0, 0.9, 0.8]}}, "backward": {"rev-vdW-DF2_zero_point_change_to_the_top_eV": -0.02, "rev-vdW-DF2_prefactor_over_the_top_at_300_°C_per_s": "1.5e+13", "log10_rate_constant_per_s": {"rev-vdW-DF2": [1.6, 3.7, 5.1], "r²SCAN+rVV10": [1.3, 3.4, 4.9], "optB88-vdW": [0.8, 3.0, 4.5], "RPBE": [3.5, 5.2, 6.4], "range": [2.7, 2.2, 1.9], "range_without_RPBE": [0.8, 0.7, 0.6]}}}, "in_rev-vdW-DF2": {"apart": {"CHOH*": "C to 2 Al and 1 Ta; O to 1 Al", "HCO*": "C to 1 Al and 1 Ta; O to 2 Al", "H*": "H to 2 Al"}, "along_the_path": {"before": {"eV_against_the_top_on_the_structures_mesh": -0.49, "parting_O3–H4_Å": 0.98, "bonded": "C to 2 Al; O to 1 Al"}, "top": {"eV_against_the_top_on_the_structures_mesh": 0.0, "parting_O3–H4_Å": 1.3, "bonded": "C to 2 Al; O to 1 Al; H to 1 Al and 1 Ta"}, "after": {"eV_against_the_top_on_the_structures_mesh": -1.33, "parting_O3–H4_Å": 2.4, "bonded": "C to 1 Al; O to 1 Al; H to 1 Al and 1 Ta"}}, "at_the_top": {"bonds_to_the_slab_Å": {"C1–Al(s)": [1.94, 2.19], "O3–Al(s)": [1.96], "H4–Al(s)": [1.99], "H4–Ta(s)": [2.27]}, "own_bonds_Å": {"C1–H2": 1.1, "C1–O3": 1.4}, "bader_charge_e": -1.55, "bader_charges_e": {"C1": -0.54, "H2": 0.04, "O3": -1.12, "H4": 0.07}, "work_function_eV": {"clean": 4.01, "with_it": 4.21}, "d_band_centre_of_the_bonded_atoms_when_clean_eV": 0.47, "largest_move_of_a_slab_atom_Å": 0.16, "wavenumbers_cm-1": "1423i 142 235 282 372 524 661 963 985 1144 1196 3008", "structure_Å": "C1 0.00 0.00 1.58; H2 -0.13 0.83 2.29; O3 -0.96 -0.99 1.79; H4 -0.64 -1.85 0.86; Al(s) -1.57 -0.27 0.07; Al(s) 1.28 -0.27 0.14; Ta(s) -0.18 -2.44 -1.28"}}, "notes_on_the_results": {"doubts": ["The minimum just after the top lies 0.22 eV below the products apart, so the way back from there is that much higher."]}, "run_times": ["a search for a fragment's poses with the learned potential PET-MAD (88 atoms): 144 s on 16 vCPUs (Intel Xeon).", "a search for a step's saddles with the learned potential PET-MAD (88 atoms): 692 s on 16 vCPUs (AMD EPYC).", "rev-vdW-DF2 search for a saddle and its ends in our DFT code, with the learned potential PET-MAD choosing the steps, 2 runs (88 atoms): 567 to 1,112 s each on 16 vCPUs (AMD EPYC, Intel Xeon).", "rev-vdW-DF2 relaxation of a slab in our DFT code (84 atoms): 35 s on 16 vCPUs (AMD EPYC).", "rev-vdW-DF2 single point on a slab in our DFT code, with a search for lower electronic states, 3 runs (84 to 88 atoms): 15 to 466 s each on 16 vCPUs (AMD EPYC, Intel Xeon).", "r²SCAN+rVV10 single point on a slab in our DFT code, with a search for lower electronic states, 2 runs (84 to 88 atoms): 89 to 231 s each on 16 vCPUs (AMD EPYC).", "optB88-vdW single point on a slab in our DFT code, with a search for lower electronic states, 2 runs (84 to 88 atoms): 43 to 57 s each on 16 vCPUs (AMD EPYC, Intel Xeon).", "RPBE single point on a slab in our DFT code, with a search for lower electronic states, 2 runs (84 to 88 atoms): 25 to 64 s each on 16 vCPUs (AMD EPYC, Intel Xeon).", "searches for saddles and their ends with a learned potential, and not DFT (88 atoms): 6 s on one shared H100.", "rev-vdW-DF2 force constants of an adsorbate by finite differences in our DFT code (88 atoms): 1,180 s on 16 vCPUs (Intel Xeon)."]}